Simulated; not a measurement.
{"formula": "LaPr2SmO4Se3", "space_group": "Amm2", "property": "band gap", "method": {"name": "HSE06, without phonons or spin–orbit coupling", "program": "our DFT code", "known_error": "In our tests on six semiconductors with 4f electrons in the core, HSE06's gap was narrower than the measured one, mostly an edge of absorption, by 0.35 eV on average and by up to 0.6."}, "notes": ["Real 4f levels can lie within the gap, and absorb light below it.", "Coordinates of k are in the reciprocal axes of the conventional cell.", "The remaining notes are on the crystal's structure and ground state.", "Pr and Sm are calculated as trivalent, with their 4f electrons held in the core, so those moments and levels are left out. Their PAW files are pslibrary's, regenerated with an added f projector that was set by agreement with VASP."], "structure": {"cell": {"a": 8.487, "b": 4.038, "c": 13.077}, "sites": [["La", "2a", 0, 0, 0], ["Pr", "4c", 0.2385, 0, 0.3142], ["Sm", "2b", 0.5, 0, 0.9785], ["O", "2a", 0, 0, 0.4122], ["O", "2b", 0.5, 0, 0.386], ["O", "4c", 0.2488, 0, 0.9108], ["Se", "2a", 0, 0, 0.6915], ["Se", "4c", 0.3541, 0, 0.6392]], "relaxed_in": "r²SCAN", "starting_structure": "a calculated one from the Open Quantum Materials Database"}, "values": {"band_gap_eV": 2.29, "gap_type": "direct", "valence_top_at": "zone-boundary point k = (0.5, 0, 0)", "conduction_bottom_at": "zone-boundary point k = (0.5, 0, 0)", "least_direct_gap_eV": 2.29}, "ground_state": {"method": "r²SCAN", "program": "our DFT code", "energy_above_hull_meV_per_atom": 0, "band_gap_eV": 1.77, "magnetic_order_without_4f_moments": "none"}, "notes_on_the_results": {"notes": ["The remaining notes are on the crystal's structure and ground state.", "Pr's filled 4f level can really lie above the anions' bands, and narrow the gap greatly. Pr₂O₃'s measured optical gap is 3.9 eV (quoted by Boust et al., arXiv:2110.00400), while in our test HSE06 gave 5.3 with Pr's 4f shell frozen. Sm's empty 4f level may really lie below the conduction band, and narrow the gap."]}, "run_times": {"this_property": ["Our DFT code, HSE06 single point with band energies (11 atoms, 48 k-points, bands at 1 k-point): 71 s on 16 vCPUs (Intel Xeon)."]}}